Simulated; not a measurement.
{"formula": "ThP2O7", "space_group": "Pa-3", "property": "surface energy and band edges", "of": {"face": "(2 1 0)", "termination": "half a plane of ThO, with O at 0.20 Å beneath it as cut"}, "method": {"name": "r²SCAN on a slab, with HSE06 for the band edges that are marked so", "program": "dft", "known_error": "In our tests on ten faces, ionisation energies were on average 0.4 eV off in HSE06 and 0.8 in r²SCAN, and up to 1.1 and 1.7 too low (MgO), and seven faces' affinities 0.3 and 0.4 eV off on average, and up to 0.9 and 1.2; the surface energy is untested."}, "notes": ["The cut parts groups that share a corner in the crystal, and leaves the bridging O on only one of them. Such a face may bond again in a way that wasn't found, and lie much lower.", "The band edges are the crystal's own, and leave out the face's states in the gap.", "The cut leaves half of one plane on each side, and a face that ends in a whole plane can have very different values.", "The cut breaks 5.5 Th–O (2.30 Å) and 1.1 P–O (1.57 Å) bonds per nm², for the two new faces together.", "The slab is bare and stoichiometric. A learned potential (PET-OMat) chose its cut and starting positions, from which r²SCAN relaxed it, with its middle held. A reconstruction may have been missed.", "The values leave out spin–orbit coupling.", "The remaining notes are on the crystal's structure and ground state.", "A real form can lie above another if it is made at high pressure or temperature. DFT can also misrank two forms, as r²SCAN puts rutile above anatase, and hcp Co above bcc.", "The gap in r²SCAN is typically 20 to 30% too narrow, by our tests."], "caution": "Some of these results are doubtful; see the notes after them.", "values": {"surface_energy_J_per_m2": 0.99, "ionisation_energy_eV": 7.79, "electron_affinity_eV": 1.71, "ionisation_energy_hse06_eV": 8.62, "electron_affinity_hse06_eV": 1.28, "gap_at_face_eV": 2.48, "filled_surface_states_above_valence_top_eV": 1.29, "empty_surface_states_below_conduction_bottom_eV": 2.31, "tensile_surface_stress_averaged_over_directions_N_per_m": 1.0, "outer_atoms_move_out_from_slab_middle_A": {"Th": -0.54, "O": -0.2}}, "structure": {"cell": {"a": 8.983}, "sites": [["Th", "4a", 0, 0, 0], ["P", "8c", 0.3988, 0.3988, 0.3988], ["O", "4b", 0.5, 0.5, 0.5], ["O", "24d", 0.0557, 0.7392, 0.4291]], "relaxed_in": "r²SCAN", "starting_structure": "a calculated one from the Materials Project", "slab": {"atoms": 200, "thickness_A": 20.1, "surface_cell": {"a": 8.98, "b": 20.09, "gamma": 90.0}}}, "ground_state": {"method": "r²SCAN", "program": "dft", "energy_above_hull_meV_per_atom": 19, "magnetic_order": "none"}, "notes_on_the_results": {"notes": ["Relaxing moves O atoms by up to 3.1 Å, so the values are of a face that has rearranged, and may no longer end as it was cut.", "The face's states suggest that broken P–O bonds are left dangling, and a face that rebonds can have a far lower energy and other band edges.", "The gap is wider than any in our tests, so the band edges may be off by more than in those.", "The remaining notes are on the crystal's structure and ground state.", "Another structure of this formula, one built by analogy with a form of UP₂O₇, in space group P2_12_12_1, lies 7 meV per atom below the crystal."]}, "run_times": {"this_property": ["The learned potential PET-OMat, first guess at the structure, which DFT may not use (40 atoms): 11 s on 4 vCPUs (AMD EPYC).", "The learned potential PET-OMat, screening and relaxations of candidate slabs, 3 runs: from 11 min (at most 200 atoms, 1 face) to 15 min (at most 128 atoms, 6 faces) on 16 vCPUs, summing to 38 min.", "r²SCAN relaxation in a fixed cell, 3 runs (cell with vacuum): from 34 s (80 atoms, 4 k-points, 8 steps) to 3.9 min (200 atoms, 2 k-points, 10 steps) on 16 vCPUs (AMD EPYC), summing to 6.8 min.", "r²SCAN single point, 3 runs: from 13 s (40 atoms, 3×3×3 k-mesh) to 64 s (80 atoms, 9 k-points, cell with vacuum) on 4 vCPUs (AMD EPYC), summing to 1.7 min.", "r²SCAN single point, 3 runs (cell with vacuum): from 49 s (120 atoms, 2 k-points) to 2.3 min (200 atoms, 3 k-points) on 16 vCPUs (AMD EPYC), summing to 4.0 min.", "r²SCAN single point with band energies (200 atoms, 3 k-points, bands at 11 k-points, cell with vacuum): 4.9 min on 16 vCPUs (AMD EPYC).", "r²SCAN single point with band energies (40 atoms, 3×3×3 k-mesh, bands at 1 k-point): 19 s on 4 vCPUs (AMD EPYC).", "HSE06 single point with band energies (40 atoms, 3×3×3 k-mesh, bands at 2 k-points): 33 s on 32 vCPUs (AMD EPYC).", "HSE06 single point (120 atoms, 2 k-points, cell with vacuum): 3.2 min on 16 vCPUs (AMD EPYC).", "Together these used 16 vCPU-hours.", "These runs were for 2 cuts of its faces together."]}}